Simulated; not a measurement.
{"formula": "CaGaAlSe4", "space_group": "P4/nbm", "property": "Seebeck coefficient against doping and temperature", "of": {"carriers": "electrons"}, "method": {"name": "Boltzmann equation at a constant relaxation time, on HSE06's bands with spin–orbit coupling, as our own script fitted them to its levels and r²SCAN's", "program": "The DFT code and BoltzTraP2 26.3.1", "known_error": "In our only tests with gaps over 1 eV in r²SCAN, on three oxides and TiCoSb, whose gaps reach 2.2 eV, it fell short of all 14 measured coefficients, typically by a third."}, "notes": ["BoltzTraP2 interpolated the bands from 192 k-points that symmetry leaves distinct, and misses further points near the edges by about 2 meV.", "Each mass is that of one parabolic band with as many electrons and the same conductivity or Seebeck coefficient.", "The values without an axis are for grains of all orientations side by side.", "While one sign of carrier conducts, the coefficient depends on how the relaxation time changes with energy, and not on its length. The second set of values has scattering in proportion to the density of states, which in doped crystals missed measurements by more, nearly always falling short, and sometimes had the wrong sign.", "Doping only moves the Fermi level in the static crystal's bands, which is crude at 10²¹ per cm³. Phonon drag and polarons are left out, and whether the crystal can be so doped or so heated isn't calculated.", "The remaining notes are on the crystal's structure and ground state.", "The gap in r²SCAN+rVV10 is typically 20 to 30% too narrow, by our tests."], "structure": {"origin_choice": 2, "cell": {"a": 7.474, "c": 6.202}, "sites": [["Ca", "2a", 0.25, 0.25, 0], ["Ga", "2c", 0.75, 0.25, 0], ["Al", "2d", 0.75, 0.25, 0.5], ["Se", "8m", 0.0757, 0.9243, 0.249]], "relaxed_in": "r²SCAN+rVV10", "starting_structure": "a calculated one, made by putting other elements into a structure from the Materials Project or the Crystallography Open Database and relaxing it with the learned potential PET-OMat"}, "values": {"net_doping_per_cm3": [1e+18, 1e+19, 1e+20, 1e+21], "seebeck_coefficient_microvolt_per_K": {"300 K": [-448, -262, -113, -48], "600 K": [-577, -381, -204, -87], "900 K": [-654, -457, -269, -117]}, "seebeck_coefficient_with_scattering_by_density_of_states_microvolt_per_K": {"300 K": [-342, -169, -59, 0], "600 K": [-470, -277, -111, -7], "900 K": [-543, -347, -163, -31]}, "seebeck_coefficient_by_axis_microvolt_per_K": {"a": {"300 K": [-437, -250, -100, -44], "600 K": [-556, -361, -186, -80], "900 K": [-635, -438, -251, -109]}, "c": {"300 K": [-463, -277, -126, -51], "600 K": [-596, -400, -220, -91], "900 K": [-670, -473, -282, -122]}}, "conductivity_over_relaxation_time_1e18_per_ohm_m_s": {"300 K": [0.072, 0.71, 7.0, 53], "600 K": [0.067, 0.67, 6.5, 48], "900 K": [0.058, 0.58, 5.5, 43]}, "conductivity_over_relaxation_time_by_axis_1e18_per_ohm_m_s": {"a": {"300 K": [0.06, 0.59, 5.2, 30], "600 K": [0.049, 0.49, 4.4, 27], "900 K": [0.038, 0.38, 3.6, 24]}, "c": {"300 K": [0.096, 0.96, 11, 99], "600 K": [0.1, 1.0, 11, 89], "900 K": [0.096, 0.96, 9.5, 79]}}, "fermi_level_above_the_conduction_band_bottom_eV": {"300 K": [-0.06, 0.01, 0.11, 0.31], "600 K": [-0.19, -0.07, 0.07, 0.29], "900 K": [-0.36, -0.18, 0.01, 0.26]}, "conductivity_mass_in_electron_masses": {"300 K": [0.39, 0.39, 0.4, 0.53], "600 K": [0.42, 0.42, 0.44, 0.59], "900 K": [0.49, 0.49, 0.51, 0.66]}, "seebeck_mass_in_electron_masses": {"300 K": [0.71, 0.75, 0.9, 1.6], "600 K": [0.95, 0.97, 1.1, 1.5], "900 K": [1.2, 1.2, 1.2, 1.5]}, "highest_power_factor_over_relaxation_time_1e10_W_per_m_K2_s": {"300 K": 13, "600 K": 38, "900 K": 61}, "doping_at_that_power_factor_per_cm3": {"300 K": 7e+20, "600 K": 6e+20, "900 K": 6e+20}, "seebeck_coefficient_at_that_power_factor_microvolt_per_K": {"300 K": -58, "600 K": -107, "900 K": -144}, "with_a_coefficient_of_at_least_100_microvolt_per_K": {"highest_power_factor_over_relaxation_time_1e10_W_per_m_K2_s": {"300 K": 9.3}, "doping_at_that_power_factor_per_cm3": {"300 K": 1e+20}, "seebeck_coefficient_at_that_power_factor_microvolt_per_K": {"300 K": -100}}, "gap_of_these_bands_eV": 3.25}, "ground_state": {"method": "r²SCAN+rVV10", "program": "dft", "energy_above_hull_meV_per_atom": 13, "magnetic_order": "none"}, "notes_on_the_results": {"notes": ["The bands are r²SCAN's, corrected by a fit to HSE06's own levels at 36 k-points. Near the edges the fit misses a point that is left out of it by about 6 meV, on average.", "The bands have a gap of 3.25 eV, against a gap of 2.72 eV in r²SCAN with spin–orbit coupling.", "Within 0.3 eV of their bottom, the conduction bands have minima at Γ (one valley), at Z (one valley, 0.03 eV higher), at Z (one valley, 0.08 eV higher) and at a point near k = (0.5, 0.5, 0.27) (2 valleys, 0.19 eV higher). Here k is in the reciprocal axes of the conventional cell. Valleys with a barrier of under 15 meV between them count as one.", "The highest power factor is sought among the dopings of 10¹⁷ to 10²¹ per cm³ that give the coefficient the carriers' own sign, and leave the Fermi level within 0.5 eV of the gap. At 300 K its coefficient is under 100 μV/K in size, so the carriers' own conduction of heat would leave a poor thermoelectric."]}, "run_times": {"this_property": ["r²SCAN single point, 2 runs (14 atoms): 9 s (36 k-points) and 16 s (108 k-points) on 4 vCPUs (AMD EPYC).", "r²SCAN single point with band energies, 3 runs (14 atoms, 36 k-points): from 14 s (bands at 13 k-points) to 20 s (bands at 36 k-points) on 4 vCPUs (AMD EPYC), summing to 53 s.", "r²SCAN+SOC single point with band energies, 7 runs (14 atoms, 36 k-points): from 11 s (bands at 8 k-points) to 33 s (bands at 49 k-points) on 16 vCPUs (AMD EPYC), summing to 2.9 min.", "Gaussian-process model of a hybrid's correction to the bands, 3 runs: 2 s each on 4 vCPUs (AMD EPYC), summing to 6 s.", "HSE06+SOC single point with band energies, 5 runs (14 atoms, 3×3×3 k-mesh, bands at 6 k-points, light settings): 65 s to 2.1 min each on 32 vCPUs, summing to 6.8 min.", "BoltzTraP2, band interpolation and Boltzmann transport (14 atoms, 12 bands, 192 irreducible k-points): 9 s on 4 vCPUs (AMD EPYC).", "BoltzTraP2, band interpolation and search for valleys (14 atoms, 12 bands, 192 irreducible k-points): 5 s on 4 vCPUs (AMD EPYC).", "Together these used 4.5 vCPU-hours."]}}